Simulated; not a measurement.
{"formula": "C12H24B2F8GdNa5O21", "space_group": "R32", "property": "Bader charges", "method": {"name": "r²SCAN+rVV10, with Bader's analysis of the density", "program": "our DFT code", "known_error": "In our tests on over 100 crystals, our DFT code's and VASP's mean charges of an element differed by 0.01 e in the median, and by about 0.3 e at most, in perchlorates, where our DFT code's match a calculation with all the electrons."}, "notes": ["Sites are numbered by element in the order of the structure's list, and are given only where an element's atoms differ by 0.05 e or more.", "A Bader charge is not an oxidation state: in a salt it's usually smaller, and in an alloy it also counts how the atoms share the space.", "Our own script averages the atoms' charges, and gives any maximum of the density on a bond between two like atoms of a non-metal or metalloid to those atoms.", "The remaining notes are on the crystal's structure and ground state.", "The gap in r²SCAN+rVV10 is typically 20 to 30% too narrow, by our tests.", "r²SCAN+rVV10 can choose the wrong magnetic order, or give one to a crystal that really has none."], "caution": "The crystal's structure or ground state is in some doubt; see the notes after the results.", "values": {"mean_charges_e": {"Na": 0.9, "Gd": 2.29, "H": 0.35, "B": 2.52, "C": 1.1, "O": -1.26, "F": -0.87}, "charges_of_unlike_sites_e": {"H1": 0.09, "H2": 0.08, "H3": 0.6, "H4": 0.64, "C1": 1.76, "C2": 0.45, "O1": -1.16, "O2": -1.29, "O3": -1.25, "O4": -1.3}, "mean_basin_volumes_Å3": {"Na": 8.1, "Gd": 13.3, "H": 4.1, "B": 1.0, "C": 6.3, "O": 16.0, "F": 15.5}}, "structure": {"cell": {"a": 9.364, "c": 28.009}, "sites": [["Na", "6c", 0, 0, 0.3078], ["Na", "9d", 0.6936, 0, 0], ["Gd", "3b", 0, 0, 0.5], ["H", "18f", 0.0152, 0.4249, 0.4462], ["H", "18f", 0.0135, 0.1621, 0.1802], ["H", "18f", 0.0235, 0.402, 0.2981], ["H", "18f", 0.1108, 0.206, 0.6065], ["B", "6c", 0, 0, 0.0658], ["C", "18f", -0.0045, 0.5141, 0.1005], ["C", "18f", 0.0342, 0.2728, 0.1994], ["O", "9e", 0.2646, 0, 0.5], ["O", "18f", 0.0263, 0.8282, 0.4426], ["O", "18f", 0.0709, 0.2237, 0.6374], ["O", "18f", 0.0694, 0.8313, 0.2667], ["F", "6c", 0, 0, 0.1153], ["F", "18f", 0.0726, 0.163, 0.9514]], "relaxed_in": "r²SCAN+rVV10", "starting_structure": "a measured one from the Crystallography Open Database"}, "ground_state": {"method": "r²SCAN+rVV10", "program": "our DFT code", "energy_above_hull_meV_per_atom": 116, "magnetic_order": "ferromagnetic", "kind_of_order_is_decided_in_this_method": false}, "notes_on_the_results": {"notes": ["The basins leave out 3% of the cell, where the density is under 0.001 electrons per bohr³.", "The remaining notes are on the crystal's structure and ground state.", "Its volume ends 7% smaller than in the measured structure from which it began.", "The magnetic order is undecided, since the lowest states are too close to rank with confidence. The spins lie 9.4 Å or more apart and hardly couple, so they would be paramagnetic at all but the lowest temperatures."]}, "run_times": {"this_property": ["Our DFT code, r²SCAN+rVV10 single point with Bader charges (73 atoms, 4×4×4 k-mesh, spin-polarised): 3.4 min on 16 vCPUs (AMD EPYC)."]}}